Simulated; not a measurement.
{"formula": "ScZrSe2", "space_group": "Imm2", "property": "magnetic moments under pressure", "method": {"name": "r²SCAN, from cells of slightly less and more volume with the shape and atoms relaxed, at 0 K", "program": "dft", "known_error": "In our tests of r²SCAN on three strongly magnetic metals, the net moment's fall with pressure was within 12% of the measured one in two of them, but three times too small in YFe₂, and in 29 crystals whose d ln m/d ln V was 1 or more, another meta-GGA found no magnetic order in half, and typically differed by a factor of two in the rest."}, "notes": ["The remaining notes are on the crystal's structure and ground state.", "r²SCAN can give a metal moments that are too large, or that the real one lacks, and can choose the wrong order."], "caution": "The crystal's structure or ground state is in some doubt; see the notes after the results.", "structure": {"cell": {"a": 3.575, "b": 3.623, "c": 12.573}, "sites": [["Sc", "2a", 0, 0, 0], ["Zr", "2b", 0, 0.5, 0.258], ["Se", "2a", 0, 0, 0.4209], ["Se", "2b", 0, 0.5, 0.6688]], "relaxed_in": "r²SCAN", "starting_structure": "a calculated one from the Alexandria database"}, "values": {"log_moment_slope_with_log_volume": 0.72, "hydrostatic_bulk_modulus_GPa": 104}, "ground_state": {"method": "r²SCAN", "program": "dft", "energy_above_hull_meV_per_atom": 80, "magnetic_order": "ferromagnetic", "kind_of_order_is_decided_in_this_method": false}, "notes_on_the_results": {"notes": ["With 2% less and more volume (steps of 0.02 in ln V), and the shape and atoms relaxed, in the same magnetic order, the pressure changes by +2.17 and −1.98 GPa, which is a bulk modulus of 104 GPa. Each 1% of volume changes a by 0.30%, b by 0.31% and c by 0.39%.", "The integral of the spin density's size, which is 0.19 μB per atom, changes by −1.39% when squeezed and by +1.48% when stretched, so d ln m/d ln V is 0.72. The net moment changes by −0.009 and +0.010 μB per formula unit.", "The remaining notes are on the crystal's structure and ground state.", "The magnetic order is undecided, since the lowest states are too close to rank with confidence."]}, "run_times": {"this_property": ["r²SCAN relaxation in a fixed cell, 6 runs (4 atoms, 2,688 k-points, spin-polarised): from 18 s (1 step) to 46 s (4 steps) on 16 vCPUs (AMD EPYC), summing to 3.2 min."]}}